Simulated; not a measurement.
{"series": "Core levels after a step on several surfaces: Ru(EtCp)₂ binds at X–H and loses EtCp as EtCpH", "what_changes": "the surface", "about": "These values are gathered from the members' own records, and the series may have further members that aren't given here. A pair of members is compared in the methods that have both. The methods disagree on it if two put it in opposite orders, each by more than any stated margin, and it's otherwise too close to tell if one is within that margin. Signs are counted likewise. A percentage is null where the mean size is within the margin. Agreement between methods doesn't show that they're right.", "quantities": [{"quantity": "Ru 3d5/2 binding energy from the clean face's vacuum level, in eV", "methods_and_checks": ["Plane-wave PAW DFT in VASP 6.6.1, as the difference of total energies with and without a core hole, corrected on a surface for the hole's periodic images. Each functional takes the same structure, which r²SCAN+rVV10 in our DFT code relaxed, mostly from a learned potential's proposal. Each element's binding energies are tied to one measured line, so the functionals' agreement on their size shows little, and it's their changes between members that test them. The runs have a frozen core, and on our test molecules r²SCAN's 2p shifts of Al, Si, P and S were on average 6 to 7% larger than all-electron PySCF's, by up to 0.6 eV, and some metals' were off by as large a share or more. A small shift whose initial- and final-state parts nearly cancel can be off by a larger one. A member with unlike atoms of an element gives the sort that its note names. Unless the quantity names an element, that atom can be of another element from one member to the next, as the one that binds comes first. Outside metals each face has its own zero, its vacuum level, so a change of binding energy between faces includes that of their potentials, and spectra wouldn't show it as it stands. Members can differ in their site and coverage, and their own records have the known errors."], "members": [{"member": "hydroxylated monoclinic HfO₂(-111), with 2.3 terminal OH and 2.3 bridging OH per nm²", "note": "3d5/2 of Ru in C7H9Ru, bonded to 5 C, and to 3 O and Hf of the surface; its sort is unchecked against measurements", "r²SCAN": 285.78, "HSE06": 285.87, "PBEsol": 285.62}, {"member": "hydroxylated α-Al₂O₃(0001), with 15.3 bridging OH per nm²", "note": "3d5/2 of Ru in C7H9Ru, bonded to 5 C, and to 3 O of the surface; its sort is unchecked against measurements", "r²SCAN": 284.34, "HSE06": 284.45, "PBEsol": 284.15}, {"member": "β-Si₃N₄(0001) with 6.0 NH₂ and 6.0 NH per nm²", "note": "3d5/2 of Ru in C7H9Ru, bonded to 5 C, and to 2 N of the surface; its sort is unchecked against measurements", "r²SCAN": 284.23, "HSE06": 284.34, "PBEsol": 284.07}], "agreement": {"margin": 0.1, "all methods": {"on_each_member's_sign": {"agree": 3, "disagree": 0}, "on_each_pair's_order": {"agree": 2, "disagree": 0, "too_close_to_tell": 1}}, "HSE06 against r²SCAN": {"on_each_member's_sign": {"agree": 3, "disagree": 0}, "on_each_pair's_order": {"agree": 3, "disagree": 0}, "mean_difference": 0.103, "mean_absolute_difference_as_percent_of_the_mean_size": 0.0, "mean_absolute_difference_in_changes_between_members_as_percent_of_their_mean_size": 1.3}, "PBEsol against r²SCAN": {"on_each_member's_sign": {"agree": 3, "disagree": 0}, "on_each_pair's_order": {"agree": 2, "disagree": 0, "too_close_to_tell": 1}, "mean_difference": -0.17, "mean_absolute_difference_as_percent_of_the_mean_size": 0.1, "mean_absolute_difference_in_changes_between_members_as_percent_of_their_mean_size": 1.9}}}, {"quantity": "C 1s binding energy from the clean face's vacuum level, in eV", "methods_and_checks": ["Plane-wave PAW DFT in VASP 6.6.1, as the difference of total energies with and without a core hole, corrected on a surface for the hole's periodic images. Each functional takes the same structure, which r²SCAN+rVV10 in our DFT code relaxed, mostly from a learned potential's proposal. Each element's binding energies are tied to one measured line, so the functionals' agreement on their size shows little, and it's their changes between members that test them. The runs have a frozen core, and on our test molecules r²SCAN's 2p shifts of Al, Si, P and S were on average 6 to 7% larger than all-electron PySCF's, by up to 0.6 eV, and some metals' were off by as large a share or more. A small shift whose initial- and final-state parts nearly cancel can be off by a larger one. A member with unlike atoms of an element gives the sort that its note names. Unless the quantity names an element, that atom can be of another element from one member to the next, as the one that binds comes first. Outside metals each face has its own zero, its vacuum level, so a change of binding energy between faces includes that of their potentials, and spectra wouldn't show it as it stands. Members can differ in their site and coverage, and their own records have the known errors."], "members": [{"member": "hydroxylated monoclinic HfO₂(-111), with 2.3 terminal OH and 2.3 bridging OH per nm²", "note": "1s of C in C7H9Ru, bonded to H, 2 C and Ru; its sort is unchecked against measurements", "r²SCAN": 289.77, "HSE06": 289.89, "PBEsol": 289.82}, {"member": "hydroxylated α-Al₂O₃(0001), with 15.3 bridging OH per nm²", "note": "1s of C in C7H9Ru, bonded to H, 2 C and Ru; its sort is unchecked against measurements", "r²SCAN": 288.44, "HSE06": 288.58, "PBEsol": 288.5}, {"member": "β-Si₃N₄(0001) with 6.0 NH₂ and 6.0 NH per nm²", "note": "1s of C in C7H9Ru, bonded to H, 2 C and Ru; its sort is unchecked against measurements", "r²SCAN": 288.61, "HSE06": 288.77, "PBEsol": 288.68}], "agreement": {"margin": 0.1, "all methods": {"on_each_member's_sign": {"agree": 3, "disagree": 0}, "on_each_pair's_order": {"agree": 3, "disagree": 0}}, "HSE06 against r²SCAN": {"on_each_member's_sign": {"agree": 3, "disagree": 0}, "on_each_pair's_order": {"agree": 3, "disagree": 0}, "mean_difference": 0.14, "mean_absolute_difference_as_percent_of_the_mean_size": 0.0, "mean_absolute_difference_in_changes_between_members_as_percent_of_their_mean_size": 3.0}, "PBEsol against r²SCAN": {"on_each_member's_sign": {"agree": 3, "disagree": 0}, "on_each_pair's_order": {"agree": 3, "disagree": 0}, "mean_difference": 0.06, "mean_absolute_difference_as_percent_of_the_mean_size": 0.0, "mean_absolute_difference_in_changes_between_members_as_percent_of_their_mean_size": 1.5}}}, {"quantity": "shift from the substrate's own line, of a surface atom that the species has changed, in eV", "methods_and_checks": ["Plane-wave PAW DFT in VASP 6.6.1, as the difference of total energies with and without a core hole, corrected on a surface for the hole's periodic images. Each functional takes the same structure, which r²SCAN+rVV10 in our DFT code relaxed, mostly from a learned potential's proposal. Each element's binding energies are tied to one measured line, so the functionals' agreement on their size shows little, and it's their changes between members that test them. The runs have a frozen core, and on our test molecules r²SCAN's 2p shifts of Al, Si, P and S were on average 6 to 7% larger than all-electron PySCF's, by up to 0.6 eV, and some metals' were off by as large a share or more. A small shift whose initial- and final-state parts nearly cancel can be off by a larger one. A member with unlike atoms of an element gives the sort that its note names. Unless the quantity names an element, that atom can be of another element from one member to the next, as the one that binds comes first. Outside metals each face has its own zero, its vacuum level, so a change of binding energy between faces includes that of their potentials, and spectra wouldn't show it as it stands. Members can differ in their site and coverage, and their own records have the known errors."], "members": [{"member": "hydroxylated monoclinic HfO₂(-111), with 2.3 terminal OH and 2.3 bridging OH per nm²", "note": "4f7/2 of surface Hf bonded to 6 O, and to Ru of the species; its sort is unchecked against measurements", "r²SCAN": -0.35, "HSE06": -0.31, "PBEsol": -0.32}, {"member": "hydroxylated α-Al₂O₃(0001), with 15.3 bridging OH per nm²", "note": "1s of surface O bonded to 2 Al, and to Ru of the species; its sort is unchecked against measurements", "r²SCAN": -1.34, "HSE06": -1.33, "PBEsol": -1.19}, {"member": "β-Si₃N₄(0001) with 6.0 NH₂ and 6.0 NH per nm²", "note": "1s of surface N bonded to H and Si, and to Ru of the species; its sort is unchecked against measurements", "r²SCAN": 0.16, "HSE06": 0.13, "PBEsol": 0.27}], "agreement": {"margin": 0.1, "all methods": {"on_each_member's_sign": {"agree": 3, "disagree": 0}, "on_each_pair's_order": {"agree": 3, "disagree": 0}}, "HSE06 against r²SCAN": {"on_each_member's_sign": {"agree": 3, "disagree": 0}, "on_each_pair's_order": {"agree": 3, "disagree": 0}, "mean_difference": 0.00667, "mean_absolute_difference_as_percent_of_the_mean_size": 4.3, "mean_absolute_difference_in_changes_between_members_as_percent_of_their_mean_size": 4.7}, "PBEsol against r²SCAN": {"on_each_member's_sign": {"agree": 3, "disagree": 0}, "on_each_pair's_order": {"agree": 3, "disagree": 0}, "mean_difference": 0.0967, "mean_absolute_difference_as_percent_of_the_mean_size": 15.7, "mean_absolute_difference_in_changes_between_members_as_percent_of_their_mean_size": 8.0}}}]}